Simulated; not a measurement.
{"formula": "Y2SnTe", "space_group": "I4_1/amd", "property": "plasma frequency and Fermi velocity", "method": {"name": "r²SCAN+rVV10", "program": "The DFT code and BoltzTraP2 26.3.1", "known_error": "In our tests on 28 metals, its plasma frequencies missed the measured ones by 13% in the median and were mostly too high, most of all in the magnets Fe and FeSn, at 1.7 and 2.6 times the measured."}, "notes": ["BoltzTraP2 interpolated the bands from 3848 irreducible k-points. The sums over the Fermi surface are at 300 K, without spin–orbit coupling. The plasma frequency is Drude's, unscreened. All electrons are taken to have one mean free path λ, which isn't calculated. Correlations that make electrons heavier are left out."], "structure": {"origin_choice": 2, "cell": {"a": 6.178, "c": 12.425}, "sites": [["Y", "8e", 0, 0.25, 0.1199], ["Sn", "4a", 0, 0.75, 0.125], ["Te", "4b", 0, 0.25, 0.375]], "relaxed_in": "r²SCAN+rVV10", "starting_structure": "a calculated one from the Alexandria database"}, "values": {"plasma_frequency_eV": 1.95, "rms_fermi_velocity_1e5_m_per_s": 5.45, "resistivity_times_mean_free_path_1e-16_ohm_m2": 72.8, "lowest_plasma_frequency_eV": 1.89, "highest_plasma_frequency_eV": 2.07, "resistivity_times_mean_free_path_along_best_axis_1e-16_ohm_m2": 64.3, "resistivity_times_mean_free_path_along_worst_axis_1e-16_ohm_m2": 78.0}, "ground_state": {"method": "r²SCAN+rVV10", "program": "dft", "energy_above_hull_meV_per_atom": 0, "magnetic_order": "none"}, "notes_on_the_results": {"notes": ["The plasma frequency is 1.89 eV in the ab plane and 2.07 along c, with a root mean square of 1.95. On their own k-mesh, these sums have 0.15 states per eV and atom at the Fermi level.", "The resistivity times λ is 78.0 × 10⁻¹⁶ Ω m² in the ab plane and 64.3 along c, with a harmonic mean of 72.8."]}, "run_times": {"this_property": ["r²SCAN+rVV10 single point with band energies (8 atoms, 200 k-points, bands at 46 k-points): 14 s on 4 vCPUs (AMD EPYC).", "r²SCAN+rVV10 single point with band energies, 9 runs (8 atoms, 200 k-points): from 9 s (bands at 89 k-points) to 92 s (bands at 1,924 k-points) on 16 vCPUs (AMD EPYC), summing to 4.4 min.", "BoltzTraP2, band interpolation and Boltzmann transport, 4 runs (8 atoms, 7 bands): from 4 s (46 irreducible k-points) to 16 s (1,352 irreducible k-points) on 4 vCPUs (Intel Xeon), summing to 28 s.", "BoltzTraP2, band interpolation and Boltzmann transport (8 atoms, 7 bands, 3,848 irreducible k-points): 92 s on 32 vCPUs (AMD EPYC).", "Together these used 2.0 vCPU-hours."]}}